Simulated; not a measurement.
{"formula": "SnGeOF2", "space_group": "C2/m", "property": "band gap under pressure", "method": {"name": "r²SCAN+rVV10, from cells of slightly less and more volume with the shape and atoms relaxed, at 0 K", "program": "dft", "known_error": "In our tests of r²SCAN on nine mostly stiff crystals without moments, the gap's dE/d ln V was on average 1.0 eV from the measured one and its dE/dP 7 meV per GPa, though a soft crystal's error per GPa can be many times that."}, "notes": ["Its molecules, chains or layers are only weakly bound to one another, so the modulus, and any slope per GPa, is rough.", "The slopes leave out spin–orbit coupling, which can change them.", "The remaining notes are on the crystal's structure and ground state.", "The gap in r²SCAN+rVV10 is typically 20 to 30% too narrow, by our tests."], "structure": {"cell": {"a": 8.972, "b": 7.93, "c": 4.856, "beta": 99.46}, "sites": [["Sn", "4g", 0, 0.2106, 0], ["Ge", "4i", 0.2717, 0, 0.5016], ["O", "4i", 0.1117, 0, 0.2104], ["F", "8j", 0.1771, 0.1693, 0.6989]], "relaxed_in": "r²SCAN+rVV10", "starting_structure": "a calculated one, made by putting other elements into a structure from the Materials Project or the Crystallography Open Database and relaxing it with the learned potential PET-OMat"}, "values": {"gap_slope_with_pressure_meV_per_GPa": -70.5, "gap_slope_with_log_volume_eV": 1.37, "least_direct_gap_slope_with_log_volume_eV": 1.88, "hydrostatic_bulk_modulus_GPa": 19.4}, "ground_state": {"method": "r²SCAN+rVV10", "program": "dft", "energy_above_hull_meV_per_atom": 85, "band_gap_eV": 3.13, "band_gap_with_spin_orbit_eV": 3.11, "magnetic_order": "none"}, "notes_on_the_results": {"notes": ["With 2% less and more volume (steps of 0.02 in ln V), and the shape and atoms relaxed, the pressure changes by +0.42 and −0.36 GPa, which is a bulk modulus of 19.4 GPa. Each 1% of volume changes a by 0.37%, b by 0.56% and c by 0.06%, and the angles too.", "The r²SCAN+rVV10 gap changes by −27 meV when squeezed and by +28 meV when stretched, so dE/d ln V is 1.37 eV and dE/dP is −70.5 meV per GPa.", "The least direct gap changes by −41 meV when squeezed and by +34 meV when stretched, so its dE/d ln V is 1.88 eV and its dE/dP is −96.6 meV per GPa."]}, "run_times": {"this_property": ["r²SCAN+rVV10 relaxation in a fixed cell, 9 runs (10 atoms, 250 k-points): from 10 s (3 steps) to 19 s (7 steps) on 16 vCPUs (AMD EPYC), summing to 2.1 min.", "r²SCAN+rVV10 single point with band energies, 2 runs (10 atoms, 60 k-points): 11 s (bands at 72 k-points) and 11 s (bands at 60 k-points) on 4 vCPUs (AMD EPYC).", "r²SCAN+rVV10 single point with band energies (10 atoms, 60 k-points, bands at 72 k-points): 8 s on 16 vCPUs (AMD EPYC).", "Together these used 38 vCPU-minutes."]}}